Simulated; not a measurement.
{"layers_of": "N(CH3)2", "formula": "C2H6N", "series": "Only the coverage changes.", "face": "NiSi(111)", "about": "Part of a network of reactions for the thermal atomic layer deposition of NiSi on itself. The slab was cut from the crystal at rev-vdW-DF2's lattice (a = 5.156, b = 3.364, c = 5.600 Å), and is 8.2 Å thick, with its lowest 57% of atoms held and Ni and Si outermost. In rev-vdW-DF2 it had the lowest surface energy, by only 1 to 3%, of 39 endings of 9 low-index faces that aren't polar, each in its smallest cell, at chemical potentials midway between those of the film's equilibria with its two neighbouring solids. In rev-vdW-DF2's tests of this slab with Cl, CO and an adatom, a finer k-mesh than the energies' moved an energy of adsorption by up to 0.01 eV (0.8%), a wider cell (where the site was the same) by 0.009 eV (0.7%), and more held layers by 0.03 eV (2.3%), where the percentages are of those energies' mean size.", "method": "Plane-wave PAW DFT in our DFT code. rev-vdW-DF2 made the structures and vibrations, from starts that learned potentials proposed, and r²SCAN+rVV10, optB88-vdW and RPBE are single points on those structures. optB88-vdW is close kin to rev-vdW-DF2, so their agreement shows little. RPBE has no dispersion, so it binds large fragments too weakly, to the slab and to each other. A star marks what is adsorbed. Energies are electronic, with no zero-point energy unless they say so. PET-MAD ran with D3 dispersion. The slab is Ni42Si48, with its lowest 51 atoms held, in a cell of 1.16 nm² by 25 Å, with a dipole correction. Its k-mesh is 2×2 shifted for structures and 3×3 shifted for energies, which are extrapolated from a Gaussian smearing of 0.2 eV. Each energy had a search for lower electronic states. rev-vdW-DF2's also tested for a magnet, and the other methods have spin only where it found one. Each layer is the lowest that was found with every copy whole and touching the slab, and with no atom of the slab over about 1.8 Å from its site. It has to repeat with the cell, so an order that doesn't fit is missed. Copies may not come within bonding distance, of about 1.25 single bonds, except by metal, Si or B atoms, or as bare P. Nothing here tests a layer against breaking up, or against a compound of the film.", "known_errors": ["Against 9 binding energies of H, O and small molecules on Ru, Rh and Ir, derived from measurements, the mean absolute error was 0.33 eV (29% of the mean size) in rev-vdW-DF2, 0.49 (43%) in r²SCAN+rVV10, 0.33 (29%) in optB88-vdW and 0.29 (25%) in RPBE. In rev-vdW-DF2, all of them were too strong. RPBE's error is mostly that of NH₃ and two alkanes, which it binds too weakly or not at all. In rev-vdW-DF2, 7 differences between them of over 0.2 eV (0.61 on average) were 25% off, and 100% had the right sign. So rev-vdW-DF2 missed our pass mark (0.2 eV and 25%, with differences under 50% off and 85% right in sign). Trends between faces are barely tested. No measured case had a halogen, a precursor or a large ligand, or was on Mo or a compound.", "Against the 7 densest layers seen in vacuum on Ru and Rh, the mean absolute error was 0.10 of a layer (17% of the mean size) in rev-vdW-DF2, 0.14 (23%) in r²SCAN+rVV10, 0.10 (17%) in optB88-vdW and 0.08 (14%) in RPBE. Ours end where one more molecule binds by under 30 kT, partly at assumed temperatures, and Cl's and Br's were 56% and 31% too dense in rev-vdW-DF2, though slow sticking may limit the measured ones. Against 2 measured falls of binding with coverage on Ru, the mean absolute error was 0.18 eV (41% of the mean size) in rev-vdW-DF2, 0.15 (34%) in r²SCAN+rVV10, 0.18 (40%) in optB88-vdW and 0.07 (16%) in RPBE. So rev-vdW-DF2 met our pass mark (20% in the layers, and 0.2 eV and 50% in the falls). No measured case was of a large ligand, or on Mo or a compound.", "For 42 random fragments and faces, a search twice as long from another seed differed by 0.010 eV a copy on average over 216 counts (4% of their mean change with coverage), and 0.24 at worst, where no atom of the slab had moved by over 0.8 Å. Where one had, it was 0.037 eV a copy on average over 69 counts (11% of their mean change with coverage), and 0.23 at worst.", "In 54 random cases with no spin in the narrower cells, VASP's r²SCAN+rVV10 gave the changes in a copy's mean energy with coverage within 0.011 eV of this program's on average (2.4% of their mean size), and 0.05 eV at worst."], "search": "At each count the learned potential PET-MAD began 80 to 96 relaxations, of ordered and random arrangements and of changes to the lowest. Another learned potential also ranked the lowest, with short anneals. DFT relaxed up to 5 of each count, and a lower one may exist.", "reaction": "2 CH4(g) + NH3(g) → N(CH3)2* + 2.5 H2(g)", "how_to_read": "A further copy's energy is the mean for those added since the row before. Structures have z from the clean slab's highest atom, and leave out H. Distances between copies leave out H.", "clean_face_in_rev-vdW-DF2": {"sides_Å": [[12.21, 0.0], [-3.64, 9.48]], "repeats_of_its_smallest_cell": 3, "work_function_eV": 4.92, "highest_atoms_Å": "Ni -0.80 9.46 -1.69; Ni 4.48 6.30 -1.69; Ni 9.76 3.14 -1.69; Ni 3.29 2.61 -1.37; Ni 4.93 8.94 -1.37; Ni -2.00 5.78 -1.37; Si 1.27 3.45 -0.60; Si 6.56 0.29 -0.60; Si 8.20 6.61 -0.60; Ni 5.72 2.53 -0.51; Ni 7.36 8.85 -0.51; Ni 0.44 5.69 -0.52; Si 0.93 0.04 -0.30; Si 2.57 6.36 -0.30; Si 7.86 3.20 -0.30; Si 4.21 4.40 -0.20; Si 9.50 1.24 -0.20; Si -1.07 7.57 -0.20; Ni 1.14 8.19 -0.25; Ni 6.43 5.03 -0.25; Ni -0.50 1.86 -0.25; Si 4.20 0.91 0.00; Si 5.84 7.23 0.00; Si -1.08 4.07 0.00"}, "layers": [{"copies": 1, "per_nm²": 0.9, "each_further_copy_eV": {"rev-vdW-DF2": 0.65, "r²SCAN+rVV10": 0.75, "optB88-vdW": 0.56, "RPBE": 1.65, "range": "1.09 eV, 121% of their mean size (0.19 eV without RPBE)", "signs": "agree"}, "in_rev-vdW-DF2": {"copies_by_their_bonds": {"N to 1 Si": 1}, "bonds_to_the_slab_Å": {"N–Si": "1.73"}, "mean_bader_charge_e": -0.72, "work_function_eV": 4.46, "largest_move_of_a_slab_atom_Å": 0.14, "structure_Å": "C -1.06 3.17 2.71; N -1.54 4.18 1.78; C -2.28 5.25 2.44"}}, {"copies": 2, "per_nm²": 1.7, "each_further_copy_eV": {"rev-vdW-DF2": 0.66, "r²SCAN+rVV10": 0.76, "optB88-vdW": 0.56, "RPBE": 1.7, "range": "1.14 eV, 124% of their mean size (0.20 eV without RPBE)", "signs": "agree"}, "mean_of_all_copies_eV": {"rev-vdW-DF2": 0.66, "r²SCAN+rVV10": 0.76, "optB88-vdW": 0.56, "RPBE": 1.67}, "in_rev-vdW-DF2": {"copies_by_their_bonds": {"N to 1 Si": 2}, "bonds_to_the_slab_Å": {"N–Si": "1.74"}, "to_the_nearest_other_copy_Å": "4.22", "mean_bader_charge_e": -0.73, "work_function_eV": 4.13, "largest_move_of_a_slab_atom_Å": 0.14, "structure_Å": "C -1.06 3.16 2.71; N -1.55 4.17 1.78; C -2.30 5.22 2.45; C 5.85 6.33 2.71; N 5.37 7.34 1.78; C 4.67 8.42 2.45"}}, {"copies": 3, "per_nm²": 2.6, "each_further_copy_eV": {"rev-vdW-DF2": 0.66, "r²SCAN+rVV10": 0.76, "optB88-vdW": 0.55, "RPBE": 1.73, "range": "1.18 eV, 128% of their mean size (0.21 eV without RPBE)", "signs": "agree"}, "mean_of_all_copies_eV": {"rev-vdW-DF2": 0.66, "r²SCAN+rVV10": 0.76, "optB88-vdW": 0.56, "RPBE": 1.69}, "in_rev-vdW-DF2": {"copies_by_their_bonds": {"N to 1 Si": 3}, "bonds_to_the_slab_Å": {"N–Si": "1.74"}, "to_the_nearest_other_copy_Å": "4.21 to 4.22", "mean_bader_charge_e": -0.75, "work_function_eV": 3.89, "largest_move_of_a_slab_atom_Å": 0.14, "structure_Å": "C 4.24 0.01 2.71; N 3.72 1.00 1.78; C 3.02 2.08 2.45; C 4.66 8.40 2.45; N 5.37 7.32 1.78; C 5.89 6.33 2.71; C 9.95 5.24 2.45; N 10.65 4.16 1.78; C 11.16 3.17 2.71"}}, {"copies": 4, "per_nm²": 3.5, "each_further_copy_eV": {"rev-vdW-DF2": 1.2, "r²SCAN+rVV10": 1.33, "optB88-vdW": 1.05, "RPBE": 2.64, "range": "1.59 eV, 102% of their mean size (0.28 eV without RPBE)", "signs": "agree"}, "mean_of_all_copies_eV": {"rev-vdW-DF2": 0.79, "r²SCAN+rVV10": 0.9, "optB88-vdW": 0.68, "RPBE": 1.93}, "in_rev-vdW-DF2": {"copies_by_their_bonds": {"N to 1 Si": 4}, "bonds_to_the_slab_Å": {"N–Si": "1.74 to 1.75"}, "to_the_nearest_other_copy_Å": "3.24 to 3.99", "mean_bader_charge_e": -0.74, "work_function_eV": 3.69, "largest_move_of_a_slab_atom_Å": 0.33, "structure_Å": "C 7.94 1.08 2.43; N 9.23 1.09 1.78; C 10.32 1.28 2.73; C 4.12 -0.07 2.71; N 3.75 1.00 1.79; C 3.07 2.09 2.46; C 6.74 7.02 2.70; N 5.60 7.20 1.81; C 4.33 7.04 2.49; C -2.50 4.87 2.39; N -1.30 4.32 1.79; C -0.14 4.45 2.67"}}, {"copies": 5, "per_nm²": 4.3, "each_further_copy_eV": {"rev-vdW-DF2": 1.55, "r²SCAN+rVV10": 1.64, "optB88-vdW": 1.4, "RPBE": 3.23, "range": "1.83 eV, 94% of their mean size (0.24 eV without RPBE)", "signs": "agree"}, "mean_of_all_copies_eV": {"rev-vdW-DF2": 0.94, "r²SCAN+rVV10": 1.05, "optB88-vdW": 0.82, "RPBE": 2.19}, "in_rev-vdW-DF2": {"copies_by_their_bonds": {"N to 1 Si": 5}, "bonds_to_the_slab_Å": {"N–Si": "1.74 to 1.76"}, "to_the_nearest_other_copy_Å": "3.24 to 3.46", "mean_bader_charge_e": -0.74, "work_function_eV": 3.61, "largest_move_of_a_slab_atom_Å": 0.3, "structure_Å": "C 8.10 1.33 2.50; N 9.34 1.15 1.79; C 10.41 0.77 2.69; C -0.19 7.38 2.70; N -1.31 7.49 1.78; C -2.46 8.08 2.45; C 4.87 1.09 2.77; N 3.79 1.16 1.80; C 2.73 2.03 2.28; C 6.45 6.45 2.68; N 5.52 7.15 1.81; C 4.21 7.27 2.42; C -2.45 4.36 2.52; N -1.21 4.14 1.80; C -0.05 3.98 2.67"}}, {"copies": 6, "per_nm²": 5.2, "each_further_copy_eV": {"rev-vdW-DF2": 2.19, "r²SCAN+rVV10": 2.25, "optB88-vdW": 2.06, "RPBE": 4.11, "range": "2.05 eV, 77% of their mean size (0.19 eV without RPBE)", "signs": "agree"}, "mean_of_all_copies_eV": {"rev-vdW-DF2": 1.15, "r²SCAN+rVV10": 1.25, "optB88-vdW": 1.03, "RPBE": 2.51}, "in_rev-vdW-DF2": {"copies_by_their_bonds": {"N to 1 Si": 6}, "bonds_to_the_slab_Å": {"N–Si": "1.75 to 1.77"}, "to_the_nearest_other_copy_Å": "3.11 to 3.22", "mean_bader_charge_e": -0.74, "work_function_eV": 3.44, "largest_move_of_a_slab_atom_Å": 0.29, "structure_Å": "C 10.24 0.72 2.64; N 9.22 1.22 1.71; C 7.89 1.28 2.27; C -2.65 4.48 2.39; N -1.38 4.11 1.80; C -0.46 3.54 2.77; C 4.51 7.46 2.60; N 5.70 7.23 1.81; C 6.82 6.76 2.61; C 2.56 1.55 2.20; N 3.84 1.05 1.76; C 4.70 0.49 2.79; C -2.29 8.01 2.68; N -1.23 7.50 1.84; C -0.22 6.87 2.66; C 4.85 3.94 2.76; N 3.87 4.38 1.78; C 2.62 4.73 2.42"}}, {"copies": 7, "per_nm²": 6.0, "mean_of_all_copies_eV": {"rev-vdW-DF2": 1.59, "r²SCAN+rVV10": 1.71, "optB88-vdW": 1.47, "RPBE": 3.04}, "in_rev-vdW-DF2": {"copies_by_their_bonds": {"N to 1 Si": 5, "N to 1 Ni and 1 Si": 1, "N to 2 Si": 1}, "bonds_to_the_slab_Å": {"N–Ni": "2.06", "N–Si": "1.76 to 2.14"}, "to_the_nearest_other_copy_Å": "2.88 to 3.07", "mean_bader_charge_e": -0.74, "work_function_eV": 3.18, "largest_move_of_a_slab_atom_Å": 0.93, "structure_Å": "C 9.00 2.11 2.96; N 7.99 2.86 2.25; C 7.23 3.59 3.25; C 1.07 6.62 2.27; N 2.00 7.29 1.35; C 2.86 8.22 2.08; C 4.07 5.28 2.47; N 3.36 4.65 1.34; C 2.45 3.63 1.89; C 0.83 -0.98 3.44; N 0.53 -0.11 2.32; C 0.13 1.18 2.84; C 5.84 8.69 2.42; N 5.98 7.44 1.73; C 6.91 6.58 2.42; C 4.97 1.91 2.61; N 4.18 0.99 1.84; C 3.44 0.16 2.75; C -2.39 5.32 2.05; N -1.37 4.32 1.82; C -0.61 4.15 3.05"}}, {"copies": 8, "per_nm²": 6.9, "mean_of_all_copies_eV": {"rev-vdW-DF2": 2.06, "r²SCAN+rVV10": 2.18, "optB88-vdW": 1.97, "RPBE": 3.61}, "in_rev-vdW-DF2": {"copies_by_their_bonds": {"N to 1 Si": 5, "N to 2 Si": 2, "N to 1 Ni and 1 Si": 1}, "bonds_to_the_slab_Å": {"N–Ni": "2.20", "N–Si": "1.76 to 2.06"}, "to_the_nearest_other_copy_Å": "2.70 to 2.83", "mean_bader_charge_e": -0.77, "work_function_eV": 2.9, "largest_move_of_a_slab_atom_Å": 1.46, "structure_Å": "C 1.64 1.97 2.02; N 0.70 1.00 1.49; C 0.17 0.22 2.62; C 7.98 4.73 3.23; N 7.62 3.38 2.85; C 7.52 2.60 4.07; C 9.73 1.70 2.28; N 8.63 1.36 1.37; C 7.81 0.25 1.89; C -0.90 8.44 2.08; N -1.89 7.89 1.15; C -2.81 6.94 1.78; C 2.61 7.23 2.64; N 2.63 6.25 1.59; C 2.49 4.90 2.06; C -0.41 5.66 2.70; N -0.70 4.33 2.21; C -0.66 3.52 3.43; C 6.20 7.68 2.83; N 5.74 6.89 1.71; C 5.33 5.57 2.09; C 4.62 0.51 3.33; N 4.63 1.28 2.09; C 4.55 2.66 2.51"}}], "denser_layers": "The search stopped once further copies bound over 3.5 eV more weakly than a lone one on PET-MAD. Beyond 6 in the cell further copies bind over 3.5 eV more weakly than a lone one in rev-vdW-DF2, so those rows are forced packings. A real layer may saturate well before that, or take up more by rebuilding the face further.", "whether_the_methods_agree_on_further_copies": {"margin_eV": 0.05, "on_each_member's_sign": {"agree": 6, "disagree": 0}, "on_each_pair's_order": {"agree": 12, "disagree": 0, "too_close_to_tell": 3}}, "doubts": ["Some of these results are doubtful; see the notes after them."], "notes_on_the_results": {"doubts": ["With 7, 8 in the cell, atoms of the slab move by up to 1.5 Å, which the listed structures don't show. So those energies include a lifting of atoms or a rebuilding of the face, which wasn't searched for itself. They can lie several eV a cell above the lowest, so no further copy's energy is listed between such a row and the next."]}, "run_times": ["a search for a fragment's layers with the learned potential PET-MAD (162 atoms): 6,460 s on 16 vCPUs (AMD EPYC).", "anneals by molecular dynamics, and relaxations with a learned potential, and not DFT, 8 runs (99 to 162 atoms): 91 to 137 s each on one shared H100.", "relaxations with a learned potential, and not DFT, 8 runs (99 to 162 atoms): 1 to 3 s each on one shared H100.", "rev-vdW-DF2 relaxation of a slab in our DFT code, 34 runs (90 to 162 atoms): 38 to 395 s each on 16 vCPUs (AMD EPYC, Intel Xeon).", "rev-vdW-DF2 single point on a slab in our DFT code, with a search for lower electronic states, 10 runs (90 to 162 atoms): 27 to 567 s each on 16 vCPUs (AMD EPYC).", "r²SCAN+rVV10 single point on a slab in our DFT code, with a search for lower electronic states, 9 runs (90 to 162 atoms): 125 to 253 s each on 16 vCPUs (AMD EPYC).", "optB88-vdW single point on a slab in our DFT code, with a search for lower electronic states, 9 runs (90 to 162 atoms): 42 to 72 s each on 16 vCPUs (AMD EPYC).", "RPBE single point on a slab in our DFT code, with a search for lower electronic states, 9 runs (90 to 162 atoms): 29 to 94 s each on 16 vCPUs (AMD EPYC)."]}